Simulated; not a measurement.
{"property": "how strain changes a point defect's energies", "host": "bcc W", "formula": "W", "defect": "Ni on a site of W", "symbol": "Ni_W", "method": "Plane-wave PAW DFT, in a supercell of 128 sites with 6×6×6 k-points, Methfessel–Paxton smearing of 0.2 eV and the defect's own symmetry, at 0 K and without vibrations, dispersion or spin–orbit coupling. It started on that site and was rattled and relaxed, and no other site was searched. PBEsol relaxed the atoms to 0.005 eV/Å without strain, and to 0.01 at each strain of the series. r²SCAN and RPBE each moved the atoms again, without strain. Each method has its own lattice and elastic constants, and its cutoff's middle is 390 eV in PBEsol, 570 eV in r²SCAN and 390 eV in RPBE. Each relaxed cell was searched for lower electronic states of that symmetry. A strained one starts from the unstrained structure and magnetic order, so another form may come lower under strain. Dipoles come from the stress less the perfect supercell's, averaged over the defect's own symmetry.", "known_error": "On about 4×4×4 k-points the main method (PBEsol, or RPBE in Fe, Co and Ni) missed 63 measured volumes of solutes and vacancies in elemental metals by just over 25% of their mean size on average, with every clear sign right, which narrowly fails a mark that was set beforehand. It was worst in iron and for both vacancies that were checked, whose contractions came out about twice the measured ones. No compound was checked. The series' departures from straight lines depend on the k-mesh, and are unsure.", "definitions": "Strain and stress are positive in tension. The conventional cell's a lies along x and its b in the plane of x and y, and tensors are listed as xx, yy, zz, yz, xz and xy. The elastic dipole is minus the formation energy's slope in the strain, with the atoms' chemical potentials fixed. The relaxation volume is that energy's slope in the pressure, where 1 Å³ is 6.24 meV/GPa. It's the crystal's change of volume at a fixed number of sites. An atom's listed neighbours are only its nearest, and may leave out bonds that are over about a tenth longer. Under biaxial strain the crystal is a film on the named plane with a free face, and under uniaxial stress a bar along the named direction with free sides, both by linear elasticity.", "notes": [], "host_crystal": {"space_group": "Im-3m", "a_b_c_Å": {"PBEsol": [3.154, 3.154, 3.154], "r²SCAN": [3.169, 3.169, 3.169], "RPBE": [3.197, 3.197, 3.197]}, "volume_per_atom_Å3": {"PBEsol": 15.69, "r²SCAN": 15.91, "RPBE": 16.34}, "bulk_modulus_GPa": {"PBEsol": 322, "r²SCAN": 319, "RPBE": 293}, "elastic_constants_in_PBEsol_GPa": {"C11": 549, "C12": 209, "C44": 149}}, "structure_in_PBEsol": {"point_group_within_0.04_Å": "m-3m", "in_words": "One Ni has 8 W at 2.73 Å, and lies on a site of W, which in the perfect crystal has 8 neighbours at a mean 2.73 Å.", "nearest_atoms_Å": ["Ni 0.00 0.00 0.00", "W 1.57 1.57 -1.57", "W -1.57 -1.57 1.57", "W -1.57 -1.57 -1.57", "W -1.57 1.57 -1.57", "W 1.57 1.57 1.57", "W 1.57 -1.57 -1.57", "W 1.57 -1.57 1.57", "W -1.57 1.57 1.57"]}, "Bader_charges_and_volumes_in_PBEsol": "Ni -0.33 e and 12.3 Å³", "elastic_dipole_eV": {"PBEsol": [-8.0, -8.0, -8.0, 0.0, 0.0, 0.0], "r²SCAN": [-8.0, -8.0, -8.0, 0.0, 0.0, 0.0], "RPBE": [-6.8, -6.8, -6.8, 0.0, 0.0, 0.0]}, "relaxation_volume_Å3": {"PBEsol": -4.0, "r²SCAN": -4.0, "RPBE": -3.7}, "slopes_of_the_formation_energy": {"meV_per_%_of_biaxial_strain": {"(1 1 0)": {"PBEsol": 93, "r²SCAN": 96, "RPBE": 81}}, "meV_per_%_of_strain_under_uniaxial_stress": {"[1 0 0]": {"PBEsol": 36, "r²SCAN": 38, "RPBE": 31}}}, "agreement_of_the_methods": "Each of the defect's volumes and slopes has 3 methods. Of the 3 that aren't close to zero, they agree on every sign, and their range is a median 15% of the largest size.", "series_in_PBEsol": {"hydrostatic_pressure": {"volume_change_%": [-1.5, 0.0, 1.5], "pressure_GPa": [5.0, 0.0, -4.67], "defect": {"change_in_formation_energy_meV": [-125, 0, 114], "mean_distance_from_Ni_to_its_8_nearest_W_Å": [2.711, 2.726, 2.741]}}, "biaxial_strain_on_(1 1 0)": {"strain_%": [-2.0, -1.0, 0.0, 1.0, 2.0], "stress_GPa": [-12.59, -5.97, 0.0, 5.35, 10.14], "volume_change_per_unit_strain": 1.17, "defect": {"change_in_formation_energy_meV": [-235, -106, 0, 80, 141], "mean_distance_from_Ni_to_its_8_nearest_W_Å": [2.703, 2.715, 2.726, 2.738, 2.75]}}, "uniaxial_stress_along_[1 0 0]": {"strain_%": [-1.0, 0.0, 1.0], "stress_GPa": [-4.45, 0.0, 4.21], "volume_change_per_unit_strain": 0.45, "defect": {"change_in_formation_energy_meV": [-47, 0, 25], "mean_distance_from_Ni_to_its_8_nearest_W_Å": [2.722, 2.726, 2.731]}}}, "run_times": ["PBEsol relaxation, in the DFT code (128 atoms): 138 s on 32 vCPUs (Intel Xeon).", "PBEsol relaxation and search for lower states of the perfect supercell, in the DFT code (128 atoms): 66 s on 32 vCPUs (AMD EPYC).", "PBEsol relaxation and search for lower states, in the DFT code (128 atoms): 307 s on 32 vCPUs (Intel Xeon).", "PBEsol relaxations and searches for lower states under strain of the perfect supercell, in the DFT code, 3 runs (128 atoms): 230 to 774 s each on 32 vCPUs (AMD EPYC).", "PBEsol relaxations and searches for lower states under strain, in the DFT code, 3 runs (128 atoms): 1,128 to 2,566 s each on 32 vCPUs (AMD EPYC, Intel Xeon).", "r²SCAN relaxation and search for lower states of the perfect supercell, in the DFT code (128 atoms): 233 s on 32 vCPUs (AMD EPYC).", "r²SCAN relaxation and search for lower states, in the DFT code (128 atoms): 792 s on 32 vCPUs (Intel Xeon).", "RPBE relaxation and search for lower states of the perfect supercell, in the DFT code (128 atoms): 68 s on 32 vCPUs (AMD EPYC).", "RPBE relaxation and search for lower states, in the DFT code (128 atoms): 296 s on 32 vCPUs (AMD EPYC)."]}